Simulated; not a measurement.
{"formula": "C22H17N", "space_group": "C2", "property": "band gap under pressure", "method": {"name": "r²SCAN+rVV10, from cells of slightly less and more volume with the shape and atoms relaxed, at 0 K", "program": "dft", "known_error": "In our tests of r²SCAN on nine mostly stiff crystals without moments, the gap's dE/d ln V was on average 1.0 eV from the measured one and its dE/dP 7 meV per GPa, though a soft crystal's error per GPa can be many times that."}, "notes": ["Its molecules, chains or layers are only weakly bound to one another, so the modulus, and any slope per GPa, is rough.", "The remaining notes are on the crystal's structure and ground state.", "In a crystal of molecules, the gap in r²SCAN+rVV10 was typically 35 to 45% narrower than by G₀W₀ in our tests."], "caution": "Some of these results are doubtful; see the notes after them.", "structure": {"cell": {"a": 10.954, "b": 11.645, "c": 5.832, "beta": 93.58}, "sites": [["C", "2a", 0, 0, 0], ["C", "2a", 0, 0.2375, 0], ["C", "4c", 0.0432, 0.0594, 0.1955], ["C", "4c", 0.0434, 0.1788, 0.1962], ["C", "4c", 0.0449, 0.5417, 0.9187], ["C", "4c", 0.0721, 0.4284, 0.8698], ["C", "4c", 0.1619, 0.3864, 0.7157], ["C", "4c", 0.1604, 0.8221, 0.5861], ["C", "4c", 0.1748, 0.4459, 0.5097], ["C", "4c", 0.1724, 0.7617, 0.3826], ["C", "4c", 0.2397, 0.293, 0.7674], ["C", "4c", 0.2374, 0.9145, 0.6398], ["H", "2a", 0, 0.9069, 0], ["H", "4c", 0.0774, 0.0129, 0.347], ["H", "4c", 0.0779, 0.2266, 0.3461], ["H", "4c", 0.0896, 0.6149, 0.8472], ["H", "4c", 0.0903, 0.7986, 0.7005], ["H", "4c", 0.1137, 0.5165, 0.4658], ["H", "4c", 0.1122, 0.6902, 0.3374], ["H", "4c", 0.2329, 0.2462, 0.9267], ["H", "4c", 0.229, 0.9623, 0.7975], ["N", "2a", 0, 0.36, 0]], "relaxed_in": "r²SCAN+rVV10", "starting_structure": "a measured one from the Crystallography Open Database"}, "values": {"gap_slope_with_pressure_meV_per_GPa": -64.2, "gap_slope_with_log_volume_eV": 0.78, "least_direct_gap_slope_with_log_volume_eV": 0.66, "hydrostatic_bulk_modulus_GPa": 12.1}, "ground_state": {"method": "r²SCAN+rVV10", "program": "dft", "energy_above_hull_meV_per_atom": 170, "band_gap_eV": 2.94, "magnetic_order": "none"}, "notes_on_the_results": {"notes": ["With 2% less and more volume (steps of 0.02 in ln V), and the shape and atoms relaxed, the pressure changes by +0.26 and −0.22 GPa, which is a bulk modulus of 12.1 GPa. Each 1% of volume changes a by 0.38%, b by 0.35% and c by 0.27%, and the angles too.", "The r²SCAN+rVV10 gap changes by −16 meV when squeezed and by +15 meV when stretched, so dE/d ln V is 0.78 eV and dE/dP is −64.2 meV per GPa.", "The least direct gap changes by −13 meV when squeezed and by +13 meV when stretched, so its dE/d ln V is 0.66 eV and its dE/dP is −54.2 meV per GPa.", "A slope of under 1 eV in the volume is within the method's error, so even its sign is unsure."]}, "run_times": {"this_property": ["r²SCAN+rVV10 relaxation in a fixed cell, 9 runs (40 atoms, 120 k-points): from 13 s (2 steps) to 74 s (6 steps) on 16 vCPUs, summing to 5.1 min.", "r²SCAN+rVV10 single point with band energies, 3 runs (40 atoms): from 10 s (30 k-points, bands at 57 k-points) to 25 s (30 k-points, bands at 53 k-points) on 16 vCPUs, summing to 56 s.", "Together these used 97 vCPU-minutes."]}}